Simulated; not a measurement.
{"formula": "Ba2CeAlS5", "space_group": "Cmc2_1", "property": "relaxed structure and formation energy", "method": {"name": "r²SCAN+rVV10", "program": "dft", "known_error": "On compounds with a large volume per atom in our tests, it missed measured formation enthalpies by 0.06 eV per atom and volumes by 1.7% on average. Its competing phases and elements may have used any of our builds. Put on one zero, their energies agreed within 0.13 meV per atom in nine of ten, but about one magnetic run in fifty ended in another state."}, "notes": ["A learned potential took the relaxation's first steps, and DFT finished it. No distortion of lower symmetry was looked for, except any that an order of spins or orbitals brings, so the crystal may be unstable against one.", "The hull is built from a list of measured and predicted phases of these elements, in the same method. Most of those were relaxed by a learned potential and then loosely by DFT, which in a few left the potential's cell as it was.", "A label such as Ba1 counts that element's sites, in the structure's order.", "The formation energy is relative to bcc Ba, fcc Ce, fcc Al and orthorhombic S₈.", "Our list of phases has no other structure of this formula, so none was compared.", "r²SCAN leaves the 4f electron of trivalent Ce at the Fermi level, which can make an insulator a metal. A partly filled 4f shell has several states in r²SCAN, and a calculation can end in one that is up to 0.1 eV per atom above the lowest.", "Its gap is called direct or indirect in the zone of the magnetic cell, which is twice as large as the crystal's primitive cell and folds its bands.", "Beside the open 4f shell of trivalent Ce, Eu or Yb, the gap in r²SCAN+rVV10 usually opens at the 4f levels, and was 4 to 8 times too narrow in our tests on five oxides.", "r²SCAN+rVV10 can choose the wrong magnetic order, or give one to a crystal that really has none.", "The moment on Ce is the spin alone, without the orbital moment, which opposes the spin and is usually larger."], "caution": "Some of these results are doubtful; see the notes after them.", "values": {"formation_energy_eV_per_atom": -2.154, "energy_above_hull_meV_per_atom": 37, "cohesive_energy_eV_per_atom": 5.26, "band_gap_eV": 0.54, "gap_is_direct": true, "least_direct_gap_eV": 0.54, "density_g_per_cm3": 4.13, "volume_Å3_per_atom": 26.92, "magnetic_order": "antiferromagnetic", "kind_of_order_is_decided_in_this_method": false, "net_moment_μB_per_formula_unit": 0.0, "dimensions_of_bonding": 3, "is_polar": true, "nearest_neighbours_Å": {"Al–S": 2.2, "Ce–S": 2.72, "Ba–S": 3.12}, "neighbours": {"Ba1 and Ba2": "8 S at 3.12 to 3.70 Å", "Ce": "6 S at 2.72 to 3.01 Å [CeS₆ octahedron, uneven bonds, angles 77 to 96°]", "Al": "4 S (1 at 2.20, 1 at 2.29 and 2 at 2.38 Å) [AlS₄ tetrahedron, angles 104 to 119°]", "S1": "2 Al at 2.38 Å (119° apart), 1 Ce at 3.01 Å and 2 Ba at 3.53 and 3.70 Å", "S2": "2 Ce at 2.79 Å (95° apart) and 3 Ba (2 at 3.22 and 1 at 3.26 Å)", "S3": "1 Al at 2.29 Å, 2 Ce at 2.91 Å and 3 Ba (2 at 3.43 and 1 at 3.57 Å)", "S4": "1 Ce at 2.72 Å and 4 Ba at 3.12 Å", "S5": "1 Al at 2.20 Å and 4 Ba (2 at 3.14 and 2 at 3.20 Å)"}, "shortest_distances_of_other_pairs_Å": {"Ce–Al": 3.66, "Ba–Al": 3.87}, "lowest_mixture_of_other_formulas": [{"formula": "BaCe2S4", "space_group": "Pnma", "share_of_atoms": 0.389, "formation_energy_eV_per_atom": -2.45, "structure_is_by_analogy": true}, {"formula": "Ba2Al2S5", "space_group": "C2/c", "share_of_atoms": 0.333, "formation_energy_eV_per_atom": -1.918, "structure_is_by_analogy": true}, {"formula": "Ba5Al2S8", "space_group": "Cmce", "share_of_atoms": 0.278, "formation_energy_eV_per_atom": -2.154, "structure_is_by_analogy": true}], "energy_above_that_mixture_meV_per_atom": 37}, "structure": {"cell": {"a": 4.115, "b": 18.032, "c": 13.059}, "sites": [["Ba", "4a", 0, 0.1151, 0], ["Ba", "4a", 0, 0.1288, 0.3497], ["Ce", "4a", 0, 0.1993, 0.6523], ["Al", "4a", 0, 0.4476, 0.2646], ["S", "4a", 0, 0.0335, 0.6763], ["S", "4a", 0, 0.2957, 0.0083], ["S", "4a", 0, 0.3245, 0.3069], ["S", "4a", 0, 0.3495, 0.6728], ["S", "4a", 0, 0.4947, 0.9126]], "relaxed_in": "r²SCAN+rVV10", "before_relaxation": {"source": "a calculated one from the Alexandria database", "space_group": "Cmc2_1", "cell": {"a": 4.139, "b": 18.256, "c": 13.203}, "sites": [["Ba", "4a", 0, 0.1174, 0], ["Ba", "4a", 0, 0.1273, 0.3504], ["Ce", "4a", 0, 0.1989, 0.6536], ["Al", "4a", 0, 0.4446, 0.2639], ["S", "4a", 0, 0.0365, 0.6761], ["S", "4a", 0, 0.2979, 0.0118], ["S", "4a", 0, 0.3225, 0.3063], ["S", "4a", 0, 0.3473, 0.6732], ["S", "4a", 0, 0.4973, 0.9106]]}}, "notes_on_the_results": {"notes": ["The lowest orders that were compared lie within 1 meV per magnetic atom of each other, so in this method the crystal would order only below about 10 K, if at all, unless other pairs of spins couple more strongly.", "Through its 8 S, Ba1 shares faces with 3 Ba, edges with 3 Ba, 3 Ce and 2 Al, and corners with 4 Ba, 3 Ce and 2 Al. Through its 8 S, Ba2 shares faces with 3 Ba, edges with 3 Ba, 3 Ce and 2 Al, and corners with 4 Ba, 3 Ce and 1 Al. Through its 6 S, Ce shares edges with 6 Ba, 2 Ce and 2 Al, and corners with 6 Ba. Through its 4 S, Al shares edges with 4 Ba and 2 Ce, and corners with 3 Ba and 2 Al (Al–S–Al 119°).", "The magnetic order is undecided, since the lowest states are too close to rank with confidence.", "The gap depends on the order: in r²SCAN+rVV10 and on the same k-points, another state, with a net moment of 1.0 μB per formula unit, has a gap that is 0.08 eV narrower."]}, "run_times": {"relaxation_and_ground_state": ["The learned potential PET-MAD, first guess at the structure, which DFT may not use (18 atoms): 14 s on 4 vCPUs (AMD EPYC).", "r²SCAN+rVV10 single point (18 atoms, 20 k-points, spin-polarised): 3.0 min on 4 vCPUs (Intel Xeon).", "r²SCAN+rVV10 single point, 9 runs (spin-polarised): from 27 s (18 atoms, 81 k-points, light settings) to 2.8 min (36 atoms, 40 k-points, light settings) on 16 vCPUs, summing to 13 min.", "r²SCAN+rVV10 relaxation (18 atoms, 81 k-points, spin-polarised, 9 steps): 9.3 min on 16 vCPUs (Intel Xeon).", "r²SCAN+rVV10 single point, 3 runs: from 12 s (18 atoms, 81 k-points, light settings) to 32 s (36 atoms, 40 k-points, spin-polarised, light settings) on 16 vCPUs, summing to 71 s.", "r²SCAN+rVV10 single point with band energies, 2 runs (36 atoms, 40 k-points, spin-polarised): 2.6 min (bands at 22 k-points) and 3.1 min (bands at 79 k-points) on 16 vCPUs (Intel Xeon).", "Together these used 8.1 vCPU-hours."]}}